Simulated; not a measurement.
{"material": "P4/mmm NbIr(110) on Fm-3m Ac(100)", "family": "joints between two conductors", "design": {"substrate": "Ac", "film": "NbIr", "fit": 1}, "method": "One abrupt interface between two stoichiometric slabs in vacuum, at 0 K, with the film strained to the substrate. Indices are on the axes of each space group's standard setting. Each crystal was relaxed beforehand in r²SCAN+rVV10 in VASP. The learned potential PET-MAD ranked its faces and endings, and with D3 chose the arrangement, and but for magnetic metals and some other magnets set the film's thinning and inner displacements and each slab's far face, which DFT holds as they are. r²SCAN+rVV10 in our DFT code (PAW, 480 eV, dipole correction) relaxed up to 6 Å on each side of the interface, and the same atoms of each slab alone, for up to three pairs of endings. The values are those of the pair with the highest work of separation less the cost of its two cuts, which is the potential's less what the bare slabs gain in DFT.", "check_against_measurements": {"summary": "The works were compared with published values for 30 pairs. The 6 pairs of solid elements, whose values rest on estimated surface energies, were 0.27 J/m² off (root mean square), but the 24 of a metal on a carbide, nitride or boride, mostly measured as liquid drops and then raised by 28% (the median by which the solid metals' calculated surface energies exceed their liquids' measured surface tensions), were 1.3 J/m² too high on average, and their differences hardly beat predicting none (1.15 against 1.26 J/m²). The work functions of 41 faces, nearly all of elements, were 0.31 eV off, and 0.11 eV too low on average. Works between other compounds, and the distance, are unchecked. About a fifth of the library was added after this comparison: most of its magnets, ordered alloys and semimetals, every crystal of over 24 atoms, and those with Pr, Nd or a noble gas.", "properties": {"work of separation": {"bar": "missed, with an error in a change of 1.18 J/m², against a bar of 0.45 and 1.44 for predicting no change", "least_change_taken_as_resolved": "1.45 J/m²"}, "contact potential": {"bar": "missed, with an error in a change of 0.41 eV, against a bar of 0.30 and 0.82 for predicting no change", "least_change_taken_as_resolved": "0.45 eV"}}}, "warnings": ["Nothing tests how far the two crystals would react in time, or whether this interface could be grown. Other faces, endings or oxygen contents can give very different values."], "substrate": {"formula": "Ac", "space_group": "Fm-3m", "lattice_lengths_A": [5.657, 5.657, 5.657], "face": "(100)", "cells_in_the_ending": 1, "outer_planes_before_relaxing": "Ac, Ac at 2.8 Å", "bare_work_function_eV": 2.66}, "film": {"formula": "NbIr", "space_group": "P4/mmm", "lattice_lengths_A": [2.853, 2.853, 3.857], "face": "(110)", "cells_in_the_ending": 1, "outer_planes_before_relaxing": "NbIr, NbIr at 2.0 Å", "on_the_relaxed_bare_face": "each element's outermost atom lies at a depth of 0.0 Å for Nb and 0.1 Å for Ir", "note": "The lattice lengths are the unstrained crystal's, and the bare levels the strained film's.", "bare_work_function_eV": 4.7}, "fit": "1 cell of NbIr(110) on 1 of Ac(100), with [1-10] along [011], in 16.0 Å² and 17 atoms; the film is strained by +3.7% and −0.9% in the plane and −1.8% along its normal", "values": {"work_of_separation_J_per_m2": 2.87, "shortest_distance_across_A": 2.83, "contact_potential_eV": 2.04}, "standard_errors": {}, "definitions": {"work_of_separation_J_per_m2": "The energy to part the interface into two relaxed slabs, with the film still strained.", "shortest_distance_across_A": "The shortest distance between an atom of the substrate and one of the film.", "contact_potential_eV": "The film's work function less the substrate's, on the bare faces that join."}, "search": ["the learned potential PET-MAD, with D3's dispersion, relaxed 32 placings, and has a work of separation of 3.19 J/m² for this one", "NbIr ends, before relaxing and in one cell of its face, in NbIr, NbIr at 2.0 Å", "NbIr's (110) is (100) on the fcc-like axes that are often used for it"], "other_endings": [], "bonding": "shortest distance across 2.83 Å (Ir–Ac, the film's atom first); contacts within 1.17 times their covalent radii and 0.7 Å of both atoms' shortest: Ir–Ac 6.2 per nm² at 2.83 Å, Nb–Ac 12.5 per nm² at 3.40–3.41 Å", "structure": {"cell_A": [[4.0, 0.0, 0.0], [0.0, 4.0, 0.0], [0.0, 0.0, 38.4]], "symbols": "Ac Ac Ac Ac Ac Nb Ir Nb Ir Nb Ir Nb Ir Nb Ir Nb Ir", "substrate_atoms": 5, "positions_from_the_learned_potential_A": [[4.0, 0.01, 7.51], [2.0, 2.01, 10.12], [0.0, 0.0, 12.8], [2.01, 2.0, 15.48], [0.04, 3.86, 18.43], [0.06, 3.4, 30.89], [2.05, 1.07, 30.8], [2.04, 3.04, 28.89], [0.04, 1.08, 28.88], [0.03, 3.13, 26.88], [2.04, 1.11, 26.88], [2.04, 3.09, 24.89], [0.04, 1.11, 24.89], [0.05, 3.15, 22.92], [2.05, 1.09, 22.87], [2.05, 2.96, 20.91], [0.05, 1.22, 20.93]], "relaxed_positions_A": [[4.0, 0.01, 7.51], [2.0, 2.01, 10.12], [0.0, 0.0, 12.8], [2.01, 2.04, 15.59], [0.02, 3.95, 18.37], [0.06, 3.38, 30.87], [2.05, 1.06, 30.78], [2.04, 3.02, 28.87], [0.05, 1.06, 28.87], [0.03, 3.11, 26.87], [2.04, 1.09, 26.86], [2.04, 3.09, 24.85], [0.04, 1.1, 24.87], [0.04, 3.14, 22.9], [2.04, 1.09, 22.86], [2.03, 2.93, 20.93], [0.04, 1.17, 20.93]], "largest_force_eV_per_A": 0.049}, "run_times": ["structure search with the learned potential PET-MAD and D3 (17 atoms): 102 s on 16 vCPUs (AMD EPYC).", "r²SCAN+rVV10 relaxation of a slab in our DFT code, 2 runs (5 to 17 atoms): 30 to 65 s each on 16 vCPUs (AMD EPYC).", "r²SCAN+rVV10 single point of a slab in our DFT code, 2 runs (5 to 17 atoms): 24 to 75 s each on 16 vCPUs (AMD EPYC).", "r²SCAN+rVV10 relaxation of a slab in our DFT code (12 atoms): 35 s on 16 vCPUs (AMD EPYC).", "r²SCAN+rVV10 single point of a slab in our DFT code (12 atoms): 12 s on 16 vCPUs (AMD EPYC)."]}